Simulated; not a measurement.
{"formula": "Sr3Co3N5", "space_group": "P-1", "property": "altermagnetism and spin splitting", "method": {"name": "r²SCAN", "program": "dft", "known_error": "Its classing of a given order agreed with a second analysis for all 137 antiferromagnets in our tests, so it is as sure as the calculated order and structure."}, "notes": ["These values belong to the calculated collinear order, which may well not be the real one, and another order would have others.", "The remaining notes are on the crystal's structure and ground state.", "r²SCAN can give a metal moments that are too large, or that the real one lacks, and can choose the wrong order.", "r²SCAN puts the magnetic metals Cr, Fe and Co too low in energy beside many of their compounds, so this crystal's energy above the hull may be too high."], "caution": "The crystal's structure or ground state is in some doubt; see the notes after the results.", "values": {"is_altermagnet": false, "largest_spin_moment_within_a_sphere_μB": 2.11}, "structure": {"cell": {"a": 5.66, "b": 7.176, "c": 8.559, "alpha": 108.55, "beta": 103.98, "gamma": 94.59}, "sites": [["Sr", "2i", 0.1697, 0.3638, 0.3728], ["Sr", "2i", 0.1541, 0.1782, 0.7046], ["Sr", "2i", 0.3126, 0.9135, 0.109], ["Co", "2i", 0.1901, 0.4584, 0.0706], ["Co", "2i", 0.41, 0.8207, 0.4732], ["Co", "2i", 0.3954, 0.6152, 0.7933], ["N", "2i", 0.1353, 0.5566, 0.8829], ["N", "2i", 0.3126, 0.2142, 0.0214], ["N", "2i", 0.2589, 0.0312, 0.4116], ["N", "2i", 0.2971, 0.7166, 0.618], ["N", "2i", 0.4303, 0.6163, 0.2775]], "relaxed_in": "r²SCAN", "starting_structure": "a calculated one from the Materials Project"}, "ground_state": {"method": "r²SCAN", "program": "dft", "energy_above_hull_meV_per_atom": 82, "magnetic_order": "antiferromagnetic"}, "notes_on_the_results": {"notes": ["In the calculated order, spins are parallel out to 2.54 Å, and opposed in all of the Co1–Co3 pairs at 3.33 Å and in all of the Co1–Co2 pairs at 3.45 Å. An element's sites are numbered as they come in the structure. The real crystal's pattern can be another.", "It isn't an altermagnet, since a translation takes one spin's atoms to the other's, which makes the two spins' bands the same at every k-point. None of the orders that were searched is one.", "The remaining notes are on the crystal's structure and ground state.", "The crystal's relaxation moved far from the starting structure.", "Without a U, r²SCAN may turn an insulating nitride with moments into a metal: in our tests HSE06 opened a gap of over 0.3 eV in 12 of 40 such metals."]}}